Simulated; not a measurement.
{"formula": "Na7Fe3O8", "space_group": "P-1", "property": "refractive index and optical absorption", "method": {"name": "r²SCAN+U by independent particles, moved to HSE06's gap, without excitons, local fields, phonons or spin–orbit coupling", "program": "dft", "known_error": "We have no test on magnets, and in our tests on 54 other crystals with direct gaps over 1.2 eV, it missed the refractive index measured below the gap by 3% on average."}, "notes": ["In a magnet one shift for all transitions is crude, and those within an ion's own shell, which colour many such crystals, are missing.", "The onsets share the error of HSE06's gap. In our tests on 44 magnetic insulators of 3d metals, HSE06 missed the measured gap, mostly an edge of absorption, by 0.7 eV on average, and was usually too wide.", "The remaining notes are on the crystal's structure and ground state.", "In our tests on oxides, the gap in r²SCAN with a U missed measured ones by 0.5 eV on average, and was about as often too wide as too narrow.", "r²SCAN+U can choose the wrong magnetic order, or give one to a crystal that really has none."], "values": {"refractive_index_at_long_wavelengths": 1.76, "electronic_permittivity": 3.11, "refractive_index_at_589_nm": 1.82, "refractive_index_at_589_nm_by_polarisation": {"at 29° from c": 1.8, "at 48° from b": 1.81, "at 17° from a": 1.85}, "birefringence_at_long_wavelengths": 0.048, "birefringence_at_589_nm": 0.054, "abbe_number": 19, "onset_of_direct_absorption_at_1_per_μm_eV": 3.98, "onset_above_band_gap_eV": 0.29, "onset_of_direct_absorption_at_10_per_μm_eV": 4.48, "direct_absorption_at_589_nm_per_μm": 0, "efficiency_of_an_ideal_solar_cell_0.5_μm_thick_by_direct_absorption_percent": 0.2}, "structure": {"cell": {"a": 5.92, "b": 8.257, "c": 11.312, "alpha": 68.72, "beta": 78.6, "gamma": 70.65}, "sites": [["Na", "2i", 0.0037, 0.4377, 0.2811], ["Na", "2i", 0.0431, 0.9361, 0.7776], ["Na", "2i", 0.122, 0.6414, 0.4343], ["Na", "2i", 0.1923, 0.1367, 0.9541], ["Na", "2i", 0.2226, 0.0681, 0.4719], ["Na", "2i", 0.2304, 0.5458, 0.9508], ["Na", "2i", 0.3724, 0.2208, 0.6652], ["Fe", "2i", 0.3148, 0.7393, 0.1481], ["Fe", "2i", 0.4416, 0.154, 0.153], ["Fe", "2i", 0.4553, 0.6887, 0.6384], ["O", "2i", 0.009, 0.7517, 0.2279], ["O", "2i", 0.1427, 0.3105, 0.1153], ["O", "2i", 0.1745, 0.782, 0.5592], ["O", "2i", 0.2614, 0.3442, 0.4645], ["O", "2i", 0.2974, 0.7952, 0.9702], ["O", "2i", 0.4049, 0.9333, 0.1572], ["O", "2i", 0.4424, 0.4699, 0.7759], ["O", "2i", 0.4513, 0.8917, 0.6892]], "relaxed_in": "r²SCAN+U (U = 2.5 eV on Fe)", "starting_structure": "a measured one from the Crystallography Open Database"}, "ground_state": {"method": "r²SCAN+U", "program": "dft", "energy_above_hull_meV_per_atom": 1, "magnetic_order": "antiferromagnetic"}, "notes_on_the_results": {"notes": ["Every transition is moved up by 0.97 eV, which makes the least direct gap 3.71 eV, as in HSE06. That is also its band gap, to within 0.02 eV.", "The transition across r²SCAN+U's least direct gap is weak: its Kane energy 2|p|²/m is 0.14 eV, as a mean over polarisations. The first transition at that point whose mean Kane energy is 1 eV or more lies 1.34 eV higher.", "Some polarisation reaches 1 per μm at 3.84 eV, and at 4.12 eV all of them do, a spread of 0.27 eV. The first polarisation lies at 30° from a and the last along b, 80° apart.", "Up to 11 eV, the mean ε₂, smoothed by 0.1 eV, has peaks of 3.8 at 5.4 eV and 2.9 at 7.0 eV."]}, "run_times": {"this_property": ["HSE06 single point with band energies (72 atoms, 6 k-points, bands at 3 k-points, spin-polarised): 2.0 min on 32 vCPUs (AMD EPYC).", "r²SCAN+U single point with independent-particle optics (72 atoms, 48 k-points, 24-point k-mesh for the optics, 587 bands, k·p interpolation between the k-points, spin-polarised): 7.6 min on 16 vCPUs (AMD EPYC).", "r²SCAN+U single point with independent-particle optics (72 atoms, 48 k-points, 1 k-point for the optics, 170 empty bands, spin-polarised): 6.2 min on 16 vCPUs (AMD EPYC).", "Together these used 4.8 vCPU-hours."]}}